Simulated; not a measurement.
{"formula": "V12AlSn2Sb", "space_group": "Pmmm", "property": "relaxed structure and formation energy", "method": {"name": "r²SCAN", "program": "dft", "known_error": "On magnetic metals in our tests, it missed measured formation enthalpies by 0.08 eV per atom and volumes by 2% on average. Its competing phases and elements may have used any of our builds. Put on one zero, their energies agreed within 0.13 meV per atom in nine of ten, but about one magnetic run in fifty ended in another state."}, "notes": ["A learned potential took the relaxation's first steps, and DFT finished it. No distortion of lower symmetry was looked for, except any that an order of spins or orbitals brings, so the crystal may be unstable against one.", "The values with spin–orbit coupling rest on a further run, with no atom moved and the spins started along c. All the others leave it out.", "The hull is built from a list of measured and predicted phases of these elements, in the same method. Most of those were relaxed by a learned potential and then loosely by DFT, which in a few left the potential's cell as it was.", "In our tests the cohesive energies of 22 transition metals missed by 0.4 eV per atom on average, and a compound carries its elements' errors in proportion.", "The states at the Fermi level are averaged over about 0.1 eV.", "A label such as V1 counts that element's sites, in the structure's order.", "The formation energy is relative to bcc V, fcc Al, grey Sn and rhombohedral Sb.", "Our list of phases has no other structure of this formula, so none was compared.", "r²SCAN puts grey tin, the reference for Sn, about 0.1 eV per atom too far below white tin, the metal (against the real difference in Mehl et al., arXiv:2010.07168). So a metal's formation energy can be about 0.1 eV too high for each Sn atom, as our fit to measured intermetallics also finds, with a wide scatter. That changes its energy above the hull only where elemental Sn is a competing phase."], "caution": "Some of these results are doubtful; see the notes after them.", "values": {"formation_energy_eV_per_atom": -0.164, "energy_above_hull_meV_per_atom": 49, "cohesive_energy_eV_per_atom": 4.46, "band_gap_eV": 0.0, "states_at_fermi_level_per_eV_per_atom": 1.11, "unenhanced_sommerfeld_coefficient_mJ_per_K2_per_mol_of_atoms": 2.61, "density_g_per_cm3": 7.01, "volume_Å3_per_atom": 14.77, "magnetic_order": "antiferromagnetic", "kind_of_order_is_decided_in_this_method": true, "net_moment_μB_per_formula_unit": 0.0, "formation_energy_with_spin_orbit_eV_per_atom": -0.163, "band_gap_with_spin_orbit_eV": 0.0, "states_at_fermi_level_with_spin_orbit_per_eV_per_atom": 1.11, "dimensions_of_bonding": 3, "is_polar": false, "nearest_neighbours_Å": {"V–V": 2.28, "V–Al": 2.66, "V–Sb": 2.75, "V–Sn": 2.75}, "neighbours": {"V1": "10 V (1 at 2.28 and 9 at 2.63 to 3.03 Å), 2 Al at 2.72 Å and 2 Sn at 2.76 Å", "V2 and V4": "10 V (2 at 2.43 to 2.49 and 8 at 3.01 to 3.06 Å), 2 Sn at 2.75 Å and 2 Sb at 2.75 Å", "V3": "10 V (2 at 2.35 to 2.46 and 8 at 2.98 to 3.03 Å), 2 Al at 2.72 Å and 2 Sn at 2.77 Å", "V5": "10 V (2 at 2.41 to 2.52 and 8 at 2.92 to 3.06 Å), 1 Al at 2.66 Å, 2 Sn at 2.76 Å and 1 Sb at 2.78 Å", "Al": "12 V (4 at 2.66 and 8 at 2.72 Å) [distorted icosahedron]", "Sn": "12 V (4 at 2.75, 6 at 2.76 and 2 at 2.77 Å) [icosahedron]", "Sb": "12 V (8 at 2.75 and 4 at 2.78 Å) [icosahedron]"}, "lowest_mixture_of_other_formulas": [{"formula": "V3Sn", "space_group": "Pm-3n", "share_of_atoms": 0.5, "formation_energy_eV_per_atom": -0.147, "structure_is_from": "the Materials Project"}, {"formula": "V3Al", "space_group": "Fm-3m", "share_of_atoms": 0.25, "formation_energy_eV_per_atom": -0.278, "structure_is_from": "our own calculations"}, {"formula": "V3Sb", "space_group": "Pm-3n", "share_of_atoms": 0.25, "formation_energy_eV_per_atom": -0.278, "structure_is_from": "the Materials Project"}], "energy_above_that_mixture_meV_per_atom": 49}, "structure": {"cell": {"a": 4.906, "b": 4.934, "c": 9.764}, "sites": [["V", "2i", 0.2676, 0, 0], ["V", "2j", 0.2528, 0, 0.5], ["V", "2r", 0, 0.5, 0.1205], ["V", "2r", 0, 0.5, 0.3727], ["V", "4v", 0.5, 0.2556, 0.243], ["Al", "1f", 0.5, 0.5, 0], ["Sn", "2q", 0, 0, 0.2491], ["Sb", "1h", 0.5, 0.5, 0.5]], "relaxed_in": "r²SCAN", "before_relaxation": {"source": "a calculated one, made by putting other elements into a structure from the Materials Project or the Crystallography Open Database and relaxing it with the learned potential PET-OMat", "space_group": "Pmmm", "cell": {"a": 4.924, "b": 4.933, "c": 9.829}, "sites": [["V", "2i", 0.2692, 0, 0], ["V", "2j", 0.2492, 0, 0.5], ["V", "2r", 0, 0.5, 0.1167], ["V", "2r", 0, 0.5, 0.3739], ["V", "4v", 0.5, 0.2574, 0.2425], ["Al", "1f", 0.5, 0.5, 0], ["Sn", "2q", 0, 0, 0.2488], ["Sb", "1h", 0.5, 0.5, 0.5]]}}, "notes_on_the_results": {"notes": ["DFT often gives a metal weak moments that the real one lacks, so this one's may not be real.", "In its magnetic order, a distortion strains the crystal by up to 0.4% and shifts atoms by up to 0.05 Å, which is averaged out in the structure that is given."]}, "run_times": {"relaxation_and_ground_state": ["The learned potential PET-OMat, first guess at the structure, which DFT may not use (16 atoms): 7 s on 4 vCPUs (AMD EPYC).", "r²SCAN single point, 19 runs (spin-polarised): from 6 s (16 atoms, 48 k-points) to 80 s (32 atoms, 196 k-points) on 16 vCPUs (AMD EPYC), summing to 9.0 min.", "r²SCAN single point, 3 runs (16 atoms): from 20 s (180 k-points, light settings) to 35 s (392 k-points) on 4 vCPUs, summing to 88 s.", "r²SCAN relaxation, 4 runs (spin-polarised): from 38 s (16 atoms, 180 k-points, 6 steps) to 2.6 min (32 atoms, 80 k-points, 8 steps) on 16 vCPUs (AMD EPYC), summing to 6.0 min.", "r²SCAN relaxation (16 atoms, 180 k-points, 7 steps): 72 s on 4 vCPUs (Intel Xeon 6975P-C).", "r²SCAN single point with band energies (16 atoms, 392 k-points, bands at 289 k-points, spin-polarised): 1.9 min on 16 vCPUs (AMD EPYC).", "r²SCAN single point with density of states (16 atoms, 72 k-points, 576-point k-mesh for the density of states, spin-polarised): 39 s on 16 vCPUs (AMD EPYC).", "r²SCAN+SOC single point with density of states (16 atoms, 72 k-points, 576-point k-mesh for the density of states): 3.0 min on 16 vCPUs (AMD EPYC).", "Together these used 5.7 vCPU-hours."]}}